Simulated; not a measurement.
{"formula": "KCu2(SO4)2(OH)2", "space_group": "C2/m", "property": "surface energy and band edges", "of": {"face": "(0 0 1)", "termination": "half a plane of KO2, with S at 1.44 Å beneath it as cut"}, "method": {"name": "r²SCAN on a slab, with HSE06 for the band edges that are marked so", "program": "dft", "known_error": "Magnets with a gap are untested, and on ten faces of other crystals ionisation energies were on average 0.8 eV too low in r²SCAN and 0.4 eV off in HSE06, and up to 1.7 and 1.1 too low."}, "notes": ["The slab was started in the crystal's magnetic order, and no other was tried at the face.", "The band edges are the crystal's own, and leave out the face's states in the gap.", "The moments are sizes, for each element's outermost atoms, however deep those lie. Each is within a sphere whose radius is about 0.4 of its atom's shortest bond, so a change in that bond at the face changes the value by that alone.", "The cut leaves half of one plane on each side, and a face that ends in a whole plane can have very different values.", "The cut breaks 14.1 K–O (2.72 to 2.92 Å) bonds per nm², besides 7.0 H···O (2.09 Å) hydrogen bonds, for the two new faces together.", "The slab's atoms weren't shaken in DFT, so any distortion that orders the orbitals at the face may have been missed. In our tests with a U on six faces whose ions have a choice of orbitals, shaking lowered two surface energies, by 12 and 23%.", "The slab is bare and stoichiometric. A learned potential (PET-OMat) chose its cut and starting positions, from which r²SCAN relaxed it, with its middle held. A reconstruction may have been missed.", "The remaining notes are on the crystal's structure and ground state.", "r²SCAN can choose the wrong magnetic order, or give one to a crystal that really has none."], "caution": "Some of these results are doubtful; see the notes after them.", "structure": {"cell": {"a": 9.189, "b": 6.198, "c": 7.855, "beta": 119.87}, "sites": [["K", "2a", 0, 0, 0], ["Cu", "4f", 0.25, 0.25, 0.5], ["H", "4i", 0.2057, 0, 0.6951], ["S", "4i", 0.425, 0, 0.2125], ["O", "4i", 0.1683, 0, 0.5552], ["O", "4i", 0.3182, 0, 0.0008], ["O", "4i", 0.3271, 0, 0.3138], ["O", "8j", 0.0343, 0.3013, 0.2696]], "relaxed_in": "r²SCAN", "starting_structure": "a calculated one from the Materials Project", "slab": {"atoms": 102, "thickness_A": 20.4, "surface_cell": {"a": 5.45, "b": 10.51, "gamma": 83.3}}}, "values": {"surface_energy_J_per_m2": 0.14, "ionisation_energy_eV": 6.67, "electron_affinity_eV": 5.97, "ionisation_energy_hse06_eV": 8.1, "electron_affinity_hse06_eV": 5.89, "gap_at_face_eV": 0.55, "filled_surface_states_above_valence_top_eV": 0.15, "tensile_surface_stress_averaged_over_directions_N_per_m": 0.7, "outer_atoms_move_out_from_slab_middle_A": {"K": -0.04, "O": -0.06}, "moment_within_spheres_of_topmost_atoms_μB": {"Cu": {"least": 0.03, "greatest": 0.67}}, "their_moment_within_spheres_in_the_crystal_μB": {"Cu": {"least": 0, "greatest": 0.66}}}, "ground_state": {"method": "r²SCAN", "program": "dft", "energy_above_hull_meV_per_atom": 33, "magnetic_order": "antiferromagnetic"}, "notes_on_the_results": {"notes": ["Relaxing moves H atoms by up to 1.5 Å, so the values are of a face that has rearranged, and may no longer end as it was cut.", "The face is weakly bound and r²SCAN lacks long-range dispersion forces, so its surface energy may be too low.", "The remaining notes are on the crystal's structure and ground state.", "In its magnetic order, a distortion strains the crystal by up to 2.1% and shifts atoms by up to 0.08 Å, which is averaged out in the structure that is given.", "Without a U, the gap in r²SCAN of a compound with moments on an open d shell can be several times too narrow."]}, "run_times": {"this_property": ["The learned potential PET-OMat, first guess at the structure, which DFT may not use (34 atoms): 12 s on 4 vCPUs (Intel Xeon).", "The learned potential PET-OMat, screening and relaxations of candidate slabs, 6 runs: from 10 s (at most 96 atoms) to 19 min (at most 200 atoms, 8 faces) on 16 vCPUs, summing to 40 min.", "r²SCAN relaxation in a fixed cell, 5 runs (spin-polarised, cell with vacuum): from 4.2 min (68 atoms, 15 k-points, 11 steps) to 17 min (136 atoms, 4 k-points, 27 steps) on 16 vCPUs (Intel Xeon), summing to 41 min.", "r²SCAN single point, 10 runs (spin-polarised): from 48 s (68 atoms, 6 k-points, cell with vacuum) to 7.7 min (170 atoms, 12 k-points, cell with vacuum) on 16 vCPUs (Intel Xeon), summing to 33 min.", "r²SCAN single point with band energies, 4 runs (spin-polarised): from 27 s (34 atoms, 24 k-points, bands at 1 k-point) to 22 min (170 atoms, 12 k-points, bands at 17 k-points, cell with vacuum) on 16 vCPUs (Intel Xeon), summing to 30 min.", "HSE06 single point with band energies (34 atoms, 24 k-points, bands at 4 k-points, spin-polarised): 4.5 min on 16 vCPUs (Intel Xeon).", "HSE06 single point, 2 runs (6 k-points, spin-polarised, cell with vacuum): 11 min (68 atoms) and 22 min (102 atoms) on 16 vCPUs (Intel Xeon).", "Together these used 48 vCPU-hours.", "These runs were for 3 cuts of its faces together."]}}